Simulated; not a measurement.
{"formula": "MgPtZn4", "space_group": "F-43m", "property": "Bader charges", "method": {"name": "r²SCAN, with Bader's analysis of the density", "program": "our DFT code", "known_error": "In our tests on over 100 crystals, our DFT code's and VASP's mean charges of an element differed by 0.01 e in the median, and by about 0.3 e at most, in perchlorates, where our DFT code's match a calculation with all the electrons."}, "notes": ["A Bader charge is not an oxidation state: in a salt it's usually smaller, and in an alloy it also counts how the atoms share the space.", "Our own script averages the atoms' charges, and gives any maximum of the density on a bond between two like atoms of a non-metal or metalloid to those atoms.", "Electrons between the atoms, as in an electride, count as an atom's unless the density has a maximum there.", "The values leave out spin–orbit coupling."], "values": {"mean_charges_e": {"Mg": 1.64, "Pt": -1.41, "Zn": -0.06}, "mean_basin_volumes_Å3": {"Mg": 5.7, "Pt": 25.1, "Zn": 13.7}}, "structure": {"cell": {"a": 6.993}, "sites": [["Mg", "4a", 0, 0, 0], ["Pt", "4c", 0.25, 0.25, 0.25], ["Zn", "16e", 0.6247, 0.6247, 0.6247]], "relaxed_in": "r²SCAN", "starting_structure": "a calculated one from the Alexandria database"}, "ground_state": {"method": "r²SCAN", "program": "our DFT code", "energy_above_hull_meV_per_atom": 34, "magnetic_order": "none"}, "run_times": {"this_property": ["Our DFT code, r²SCAN single point with Bader charges (6 atoms, 1,024 k-points): 14 s on 4 vCPUs (AMD EPYC)."]}}